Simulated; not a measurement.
{"formula": "La2CSe", "space_group": "R-3m", "property": "band gap", "method": {"name": "HSE06, without phonons or spin–orbit coupling, but for the values that name the coupling", "program": "dft", "known_error": "In our tests on 27 semiconductors to which it gave under 1 eV, HSE06 missed the measured gap by 0.2 eV on average."}, "notes": ["The change that spin–orbit coupling makes to the gap is from HSE06 made self-consistent with it.", "In our tests on 16 gaps under 4 eV, HSE06 with the coupling was 0.2 eV narrower than measured on average, and it can be 1 eV narrower in an ionic crystal.", "Coordinates of k are in the reciprocal axes of the conventional cell."], "caution": "The crystal's structure or ground state is in some doubt; see the notes after the results.", "structure": {"cell": {"a": 4.043, "c": 21.095}, "sites": [["La", "6c", 0, 0, 0.2642], ["C", "3a", 0, 0, 0], ["Se", "3b", 0, 0, 0.5]], "relaxed_in": "r²SCAN", "starting_structure": "a calculated one from the Alexandria database"}, "values": {"band_gap_eV": 0.37, "gap_type": "direct", "valence_top_at": "zone-boundary point k = (0, 0.5, 1)", "conduction_bottom_at": "zone-boundary point k = (0, 0.5, 1)", "least_direct_gap_eV": 0.37, "band_gap_with_spin_orbit_eV": 0.28, "least_direct_gap_with_spin_orbit_eV": 0.28}, "ground_state": {"method": "r²SCAN", "program": "dft", "energy_above_hull_meV_per_atom": 57, "band_gap_eV": 0.0, "magnetic_order": "none"}, "notes_on_the_results": {"notes": ["The remaining notes are on the crystal's structure and ground state.", "The ground state's bands, in r²SCAN, touch or overlap only slightly, and that functional can close a real gap."]}, "run_times": {"this_property": ["HSE06 single point with band energies, 2 runs (4 atoms, 196 k-points): 15 s (bands at 2 k-points) and 15 s (bands at 5 k-points) on 16 vCPUs (AMD EPYC).", "r²SCAN+SOC single point with band energies (4 atoms, 256 k-points, with a search for the band edges over many further k-points): 11 s on 16 vCPUs (AMD EPYC).", "HSE06+SOC single point with band energies, 2 runs (4 atoms, 196 k-points): 77 s (bands at 5 k-points) and 95 s (bands at 2 k-points) on 16 vCPUs (AMD EPYC).", "Together these used 57 vCPU-minutes."]}}